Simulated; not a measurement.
{"formula": "ZrMo", "space_group": "P4/nmm", "property": "orbital make-up of the electronic states", "method": {"name": "r²SCAN, with Löwdin's projections of the states", "program": "our DFT code", "known_error": "In our tests on 61 crystals, our DFT code and VASP agreed within 0.05 eV on a centre and 1 point on a share nine times in ten, but another choice of orbitals often changes a share by 10 to 60% of itself, and typically moves a centre by 0.1 eV, or by 0.3 for an early metal's d and 0.7 for a metal's p."}, "notes": ["Our DFT code projects the states on free atoms' orbitals, made orthogonal by Löwdin's method, and our own script averages over energy, so counts and shares are approximate.", "A shell's centre is the mean energy of the middle 80% of its filled states, over all its element's atoms, and its marks are the means around their 10% and 90% points. Its count includes its share of the bonds, so a formally empty shell has one too.", "Energies are from the Fermi level, and states are counted down to −17 eV. A shell may have gaps between its marks, so its centre is a mean and needn't be a level. Weight in a distant band can pull a mark far out, and the centre too.", "Densities of states are of both spins, and are converged to about 5%, except beside narrow peaks and in dips. Those at the Fermi level are averaged over about 0.1 eV, so beside a steep edge they take in its tail.", "The rest of the states lies in shells that aren't named, such as most elements' outer s, or in no orbital, as between the atoms. Most metals' empty p shells aren't projected on, so their neighbours' counts and shares take in part of that weight."], "values": {"filled_shells": {"Zr 4d": {"electrons_per_atom": 3.1, "centre_eV": -1.59, "lower_mark_eV": -3.3, "upper_mark_eV": -0.3}, "Mo 4d": {"electrons_per_atom": 5.2, "centre_eV": -2.22, "lower_mark_eV": -3.8, "upper_mark_eV": -0.6}}, "states_at_the_fermi_level_per_eV_per_atom": 0.9, "mean_states_per_eV_per_atom_in_ranges_from_the_fermi_level": {"−1.5 to 0 eV": 1.14, "−0.3 to 0 eV": 0.98, "0 to 0.3 eV": 0.99, "0 to 1.5 eV": 0.82}, "shares_at_the_fermi_level_percent": {"Zr 4d": 52, "Mo 4d": 31, "the rest": 16}, "states_at_the_fermi_level_per_eV_per_atom_of_its_element": {"Zr 4d": 0.94, "Mo 4d": 0.56}}, "structure": {"origin_choice": 2, "cell": {"a": 3.218, "c": 7.329}, "sites": [["Zr", "2c", 0.25, 0.25, 0.1501], ["Mo", "2c", 0.25, 0.25, 0.5959]], "relaxed_in": "r²SCAN", "starting_structure": "a calculated one from the Alexandria database"}, "ground_state": {"method": "r²SCAN", "program": "our DFT code", "energy_above_hull_meV_per_atom": 111, "magnetic_order": "none"}, "notes_on_the_results": {"notes": ["Within 1.5 eV of the Fermi level the density of states, per eV and atom and averaged over about 0.1 eV, is highest (1.44) at −0.60 eV. Within 1.5 eV of the Fermi level it is lowest (0.70) at +0.50 eV."]}, "run_times": {"this_property": ["Our DFT code, r²SCAN single point with density of states (4 atoms, 605 k-points, 3,600-point k-mesh for the density of states): 22 s on 4 vCPUs (Intel Xeon)."]}}